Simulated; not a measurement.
{"formula": "PuBr4", "space_group": "C2/m", "property": "refractive index and optical absorption", "method": {"name": "r²SCAN+rVV10 by independent particles, moved to HSE06's gap, without excitons, local fields, phonons or spin–orbit coupling", "program": "dft", "known_error": "We have no test on magnets, and in our tests on 54 other crystals with direct gaps over 1.2 eV, it missed the refractive index measured below the gap by 3% on average."}, "notes": ["Spin–orbit coupling, which is left out, splits a partly filled f shell, and may change the gap and this spectrum markedly.", "The onsets share the error of HSE06's gap. We have no test on such magnets, and in our tests on four magnetic dioxides of actinides HSE06 missed the measured gap by 0.3 eV on average.", "The remaining notes are on the crystal's structure and ground state.", "A partly filled 5f shell has several states in r²SCAN, and a calculation can end in one that is up to 0.1 eV per atom above the lowest, with another gap and another ranking of the magnetic orders.", "r²SCAN puts the filled 5f levels of plutonium too high and the empty ones too low, so the real gap may be much wider than r²SCAN's, as it was by 1.5 to 2 eV in our tests of three dioxides.", "With spin–orbit coupling a gap in r²SCAN+rVV10 is usually too narrow, so it needn't be nearer the real one than the gap without.", "r²SCAN+rVV10 can choose the wrong magnetic order, or give one to a crystal that really has none."], "caution": "The crystal's structure or ground state is in some doubt; see the notes after the results.", "values": {"refractive_index_at_long_wavelengths": 2.27, "electronic_permittivity": 5.14, "refractive_index_at_589_nm": 2.59, "refractive_index_at_589_nm_by_polarisation": {"at 42° from a": 2.33, "at 33° from c": 2.72, "along b": 2.7}, "birefringence_at_long_wavelengths": 0.243, "birefringence_at_589_nm": 0.387, "abbe_number": null, "onset_of_direct_absorption_at_1_per_μm_eV": 1.64, "onset_above_band_gap_eV": 0.28, "onset_of_direct_absorption_at_10_per_μm_eV": 1.83, "direct_absorption_at_589_nm_per_μm": 15, "efficiency_of_an_ideal_solar_cell_0.5_μm_thick_by_direct_absorption_percent": 24.5}, "structure": {"cell": {"a": 11.152, "b": 8.826, "c": 6.796, "beta": 99.53}, "sites": [["Pu", "4i", 0.2027, 0, 0.4556], ["Br", "4i", 0.0602, 0, 0.7585], ["Br", "4i", 0.341, 0, 0.1748], ["Br", "8j", 0.135, 0.3009, 0.3068]], "relaxed_in": "r²SCAN+rVV10", "starting_structure": "a calculated one, made by putting other elements into a structure from the Materials Project or the Crystallography Open Database and relaxing it with the learned potential PET-OMat"}, "ground_state": {"method": "r²SCAN+rVV10", "program": "dft", "energy_above_hull_meV_per_atom": 28, "magnetic_order": "ferromagnetic", "kind_of_order_is_decided_in_this_method": false}, "notes_on_the_results": {"notes": ["Every transition is moved up by 0.83 eV, which makes the least direct gap 1.45 eV, as in HSE06. The band gap in HSE06 is 1.37 eV, and without phonons nothing is absorbed between the two.", "The transition across r²SCAN+rVV10's least direct gap, at Γ, is forbidden or nearly so: its Kane energy 2|p|²/m is under 0.01 eV. No transition at that point up to 3.0 eV higher has a mean Kane energy of 1 eV.", "The polarisations' onsets lie close together: their spread, from where one reaches 1 per μm to where all do, is 0.04 eV.", "Up to 8 eV, the mean ε₂, smoothed by 0.1 eV, has peaks of 3.4 at 2.2 eV, 2.2 at 4.1 eV and 3.3 at 7.2 eV.", "Light of 589 nm lies above the direct gap, so the index there is the real part of a complex one, which we haven't tested and which can change fast with the wavelength. The mean index doesn't rise from 656 nm to 486, where it is 2.62 and 1.94, so it has no Abbe number.", "Sunlight (AM1.5G) offers 34.2 mA/cm² above the band gap of 1.37 eV, of which a film 500 nm thick on a mirror, with no reflection at its front, absorbs 25.1 by direct transitions. With only the radiative loss of a perfect absorber with that gap, a film's efficiency would be 24.5%. That is as uncertain as the absorption near the edge.", "The shift exceeds the gap that it corrects, so the strength of the absorption near the edge is uncertain. Where that absorption is strong, the index is uncertain too, even at long wavelengths. In a magnet one shift for all transitions is crude, and those within an ion's own shell, which colour many such crystals, are missing. Local fields would lower the index and the absorption most for light polarised perpendicular to its layers. In our tests on four layered semiconductors, that index less the one within the layers was 0.2 to 0.6 too high, so a large birefringence may be half the real one, and a small one many times too small or of the wrong sign. With Pu, spin–orbit coupling could lower the edge by anything from almost nothing to about 1.2 eV, and no value from this spectrum is corrected for that. If p, d or f levels of Pu form a band edge, spin–orbit coupling mixes them, which can brighten a weak or forbidden transition, though not one that parity forbids. r²SCAN+rVV10 misplaces the f levels of Pu, so the transitions from or to them are unreliable.", "The remaining notes are on the crystal's structure and ground state.", "The crystal lies 28 meV per atom above another structure of this formula, one built by analogy with a form of ThBr₄, in space group C2/c.", "The ground state's moments on plutonium are the spins alone, without the orbital moments that spin–orbit coupling brings. The real moments on plutonium, and their order, may be quite different, or they may vanish.", "The magnetic order is undecided, since the lowest states are too close to rank with confidence.", "The gap depends on the order: in r²SCAN+rVV10 and on the same k-points, another state, with opposed spins and no net moment, has a gap that is 0.22 eV wider."]}, "run_times": {"this_property": ["HSE06 single point with band energies, 2 runs (10 atoms, 3×3×3 k-mesh, bands at 5 k-points, spin-polarised): 4.8 to 12 min each on 16 vCPUs (Intel Xeon).", "PBEsol+U single point, 2 runs (10 atoms, 8 k-points, spin-polarised): 14 to 15 s each on 4 vCPUs (Intel Xeon).", "PBEsol+U search for the lowest filling of the orbitals (10 atoms, 8 k-points, spin-polarised, light settings): 3.4 min on 4 vCPUs (Intel Xeon).", "r²SCAN+rVV10 single point with independent-particle optics, 2 runs (10 atoms, 144 k-points, spin-polarised): 1.7 min (1 k-point for the optics, 41 empty bands) and 13 min (82 empty bands, k·p interpolation between the k-points) on 16 vCPUs (Intel Xeon).", "Together these used 8.6 vCPU-hours."]}}